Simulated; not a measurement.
{"formula": "Sc3CoIn3Ge2", "space_group": "P-62m", "property": "plasma frequency and Fermi velocity", "method": {"name": "r²SCAN", "program": "The DFT code and BoltzTraP2 26.3.1", "known_error": "In our tests on 28 metals, its plasma frequencies missed the measured ones by 13% in the median and were mostly too high, most of all in the magnets Fe and FeSn, at 1.7 and 2.6 times the measured."}, "notes": ["BoltzTraP2 interpolated the bands from 147 irreducible k-points. The sums over the Fermi surface are at 300 K, without spin–orbit coupling. The plasma frequency is Drude's, unscreened. All electrons are taken to have one mean free path λ, which isn't calculated. Correlations that make electrons heavier are left out.", "These are the figures of the magnetic order that is given, and can change much with that order.", "The remaining notes are on the crystal's structure and ground state.", "r²SCAN puts the magnetic metals Cr, Fe and Co too low in energy beside many of their compounds, so one that has been made can seem unstable, most of all where that element is among its competing phases."], "caution": "The crystal's structure or ground state is in some doubt; see the notes after the results.", "values": {"plasma_frequency_eV": 2.65, "rms_fermi_velocity_1e5_m_per_s": 4.16, "resistivity_times_mean_free_path_1e-16_ohm_m2": 30.6, "lowest_plasma_frequency_eV": 2.56, "highest_plasma_frequency_eV": 2.69, "resistivity_times_mean_free_path_along_best_axis_1e-16_ohm_m2": 30.5, "resistivity_times_mean_free_path_along_worst_axis_1e-16_ohm_m2": 30.6}, "structure": {"cell": {"a": 7.049, "c": 4.029}, "sites": [["Sc", "3f", 0.397, 0, 0], ["Co", "1a", 0, 0, 0], ["In", "3g", 0.755, 0, 0.5], ["Ge", "2d", "1/3", "2/3", 0.5]], "relaxed_in": "r²SCAN", "starting_structure": "a calculated one from the Alexandria database"}, "ground_state": {"method": "r²SCAN", "program": "dft", "energy_above_hull_meV_per_atom": 76, "magnetic_order": "antiferromagnetic"}, "notes_on_the_results": {"notes": ["The plasma frequency is 2.69 eV in the ab plane and 2.56 along c, with a root mean square of 2.65. On their own k-mesh, these sums have 0.30 states per eV and atom at the Fermi level.", "The resistivity times λ is 30.6 × 10⁻¹⁶ Ω m² in the ab plane and 30.5 along c, with a harmonic mean of 30.6.", "The remaining notes are on the crystal's structure and ground state.", "Only some starts reach its moments, and DFT often gives such a metal moments that the real one lacks, so this one's may not be real."]}, "run_times": {"this_property": ["r²SCAN single point with band energies, 5 runs (18 atoms, 294 k-points, spin-polarised): from 23 s (bands at 32 k-points) to 4.6 min (bands at 320 k-points) on 16 vCPUs, summing to 11 min.", "BoltzTraP2, band interpolation and Boltzmann transport, 3 runs (18 atoms, 18 bands): from 3 s (32 irreducible k-points) to 4 s (147 irreducible k-points) on 4 vCPUs (Intel Xeon), summing to 10 s.", "Together these used 2.9 vCPU-hours."]}}